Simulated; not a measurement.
{"formula": "ErPdSb", "space_group": "F-43m", "property": "stiffness", "units": {"bulk modulus": "GPa", "isotropic shear modulus": "GPa", "isotropic Young's modulus": "GPa", "elastic constant C₁₁": "GPa", "elastic constant C₁₂": "GPa", "elastic constant C₁₃": "GPa", "elastic constant C₃₃": "GPa", "elastic constant C₄₄": "GPa", "elastic constant C₆₆": "GPa"}, "notes": ["The starting structure is a calculated one from the Materials Project, with 3 atoms in the primitive cell.", "Our PAW files hold the 4f electrons of Er in the core, as those of a trivalent ion, so its 4f moments and levels are left out unless a method treats that shell by name.", "A method without structure_from relaxed the crystal itself. Its time sums all of its runs on this crystal, with any search of magnetic orders. A method with structure_from starts from that ground state, whose runs its time leaves out, and so does one with relaxed_again_from, which then relaxes the crystal by its own method. Runs on elements and free atoms, which many crystals share, are mostly left out too. Machines differ, so like runs' times can differ severalfold. K-points are counted before symmetry."], "notes_on_several_methods": [{"methods": ["B3LYP", "HSE06", "HSE06+D3", "HSEsol", "PBE0", "r²SCAN0", "r²SCANh"], "note": "Those differ slightly, which adds to the error of any difference between the runs, and can by itself fail a check."}], "calculated": {"the local density approximation": [{"method": "LDA", "program": "our DFT code", "structure_from": "LDA", "calculation": "small strains", "values": {"bulk modulus": 112, "isotropic shear modulus": 53.7, "isotropic Young's modulus": 139, "isotropic Poisson's ratio": 0.293, "elastic constant C₁₁": 177, "elastic constant C₁₂": 79.5, "elastic constant C₁₃": 79.5, "elastic constant C₃₃": 177, "elastic constant C₄₄": 57.3, "elastic constant C₆₆": 57.3}, "vCPU_hours": 0.17, "longest_run": "Our DFT code, LDA relaxation in a fixed cell for the elastic constants (3 atoms, 16×16×16 k-mesh, 4 steps): 22 s on 16 vCPUs (AMD EPYC)"}], "GGAs": [{"method": "AM05", "program": "VASP 6.6.1", "structure_from": "AM05", "calculation": "small strains", "values": {"bulk modulus": 103, "isotropic shear modulus": 51.1, "isotropic Young's modulus": 132, "isotropic Poisson's ratio": 0.287, "elastic constant C₁₁": 164, "elastic constant C₁₂": 72.2, "elastic constant C₁₃": 72.2, "elastic constant C₃₃": 164, "elastic constant C₄₄": 54.9, "elastic constant C₆₆": 54.9}}, {"method": "BLYP", "program": "our DFT code", "structure_from": "BLYP", "calculation": "small strains", "values": {"bulk modulus": 78.6, "isotropic shear modulus": 36.6, "isotropic Young's modulus": 95.1, "isotropic Poisson's ratio": 0.298, "elastic constant C₁₁": 119, "elastic constant C₁₂": 58.5, "elastic constant C₁₃": 58.5, "elastic constant C₃₃": 119, "elastic constant C₄₄": 41.7, "elastic constant C₆₆": 41.7}, "vCPU_hours": 0.22, "longest_run": "Our DFT code, BLYP relaxation in a fixed cell for the elastic constants (3 atoms, 16×16×16 k-mesh, 3 steps): 33 s on 16 vCPUs (Intel Xeon)"}, {"method": "PBE", "program": "our DFT code", "structure_from": "PBE", "calculation": "small strains", "values": {"bulk modulus": 91.1, "isotropic shear modulus": 44.7, "isotropic Young's modulus": 115, "isotropic Poisson's ratio": 0.289, "elastic constant C₁₁": 143, "elastic constant C₁₂": 65.0, "elastic constant C₁₃": 65.0, "elastic constant C₃₃": 143, "elastic constant C₄₄": 48.8, "elastic constant C₆₆": 48.8}, "vCPU_hours": 0.22, "longest_run": "Our DFT code, PBE relaxation in a fixed cell for the elastic constants (3 atoms, 16×16×16 k-mesh, 3 steps): 31 s on 16 vCPUs (Intel Xeon)"}, {"method": "PBEsol", "program": "our DFT code", "structure_from": "PBEsol", "calculation": "small strains", "values": {"bulk modulus": 103, "isotropic shear modulus": 50.6, "isotropic Young's modulus": 131, "isotropic Poisson's ratio": 0.289, "elastic constant C₁₁": 164, "elastic constant C₁₂": 72.8, "elastic constant C₁₃": 72.8, "elastic constant C₃₃": 164, "elastic constant C₄₄": 54.3, "elastic constant C₆₆": 54.3}, "vCPU_hours": 0.2, "longest_run": "Our DFT code, PBEsol relaxation in a fixed cell for the elastic constants (3 atoms, 16×16×16 k-mesh, 4 steps): 28 s on 16 vCPUs (AMD EPYC)"}, {"method": "revPBE", "program": "our DFT code", "structure_from": "revPBE", "calculation": "small strains", "values": {"bulk modulus": 85.4, "isotropic shear modulus": 42.5, "isotropic Young's modulus": 109, "isotropic Poisson's ratio": 0.287, "elastic constant C₁₁": 134, "elastic constant C₁₂": 60.9, "elastic constant C₁₃": 60.9, "elastic constant C₃₃": 134, "elastic constant C₄₄": 46.8, "elastic constant C₆₆": 46.8}, "vCPU_hours": 0.18, "longest_run": "Our DFT code, revPBE relaxation in a fixed cell for the elastic constants (3 atoms, 16×16×16 k-mesh, 4 steps): 26 s on 16 vCPUs (AMD EPYC)"}, {"method": "RPBE", "program": "our DFT code", "structure_from": "RPBE", "calculation": "small strains", "values": {"bulk modulus": 83.4, "isotropic shear modulus": 41.7, "isotropic Young's modulus": 107, "isotropic Poisson's ratio": 0.286, "elastic constant C₁₁": 131, "elastic constant C₁₂": 59.5, "elastic constant C₁₃": 59.5, "elastic constant C₃₃": 131, "elastic constant C₄₄": 46.1, "elastic constant C₆₆": 46.1}, "vCPU_hours": 0.21, "longest_run": "Our DFT code, RPBE relaxation in a fixed cell for the elastic constants (3 atoms, 16×16×16 k-mesh, 3 steps): 31 s on 16 vCPUs (Intel Xeon)"}], "GGAs with dispersion forces": [{"method": "BEEF-vdW", "program": "VASP 6.6.1", "structure_from": "BEEF-vdW", "calculation": "small strains", "values": {"bulk modulus": 86.1, "isotropic shear modulus": 41.1, "isotropic Young's modulus": 106, "isotropic Poisson's ratio": 0.294, "elastic constant C₁₁": 132, "elastic constant C₁₂": 63.0, "elastic constant C₁₃": 63.0, "elastic constant C₃₃": 132, "elastic constant C₄₄": 46.1, "elastic constant C₆₆": 46.1}}, {"method": "optB86b-vdW", "program": "VASP 6.6.1", "structure_from": "optB86b-vdW", "calculation": "small strains", "values": {"bulk modulus": 98.7, "isotropic shear modulus": 46.9, "isotropic Young's modulus": 122, "isotropic Poisson's ratio": 0.295, "elastic constant C₁₁": 154, "elastic constant C₁₂": 70.8, "elastic constant C₁₃": 70.8, "elastic constant C₃₃": 154, "elastic constant C₄₄": 50.7, "elastic constant C₆₆": 50.7}}, {"method": "optB88-vdW", "program": "VASP 6.6.1", "structure_from": "optB88-vdW", "calculation": "small strains", "values": {"bulk modulus": 94.2, "isotropic shear modulus": 43.7, "isotropic Young's modulus": 113, "isotropic Poisson's ratio": 0.299, "elastic constant C₁₁": 145, "elastic constant C₁₂": 68.7, "elastic constant C₁₃": 68.7, "elastic constant C₃₃": 145, "elastic constant C₄₄": 47.7, "elastic constant C₆₆": 47.7}}, {"method": "PBE+D3", "program": "our DFT code", "structure_from": "PBE+D3", "calculation": "small strains", "values": {"bulk modulus": 101, "isotropic shear modulus": 49.3, "isotropic Young's modulus": 127, "isotropic Poisson's ratio": 0.29, "elastic constant C₁₁": 160, "elastic constant C₁₂": 71.3, "elastic constant C₁₃": 71.3, "elastic constant C₃₃": 160, "elastic constant C₄₄": 53.1, "elastic constant C₆₆": 53.1}, "vCPU_hours": 0.16, "longest_run": "Our DFT code, PBE+D3 relaxation in a fixed cell for the elastic constants (3 atoms, 16×16×16 k-mesh, 4 steps): 19 s on 16 vCPUs (AMD EPYC)"}, {"method": "rev-vdW-DF2", "program": "VASP 6.6.1", "structure_from": "rev-vdW-DF2", "calculation": "small strains", "values": {"bulk modulus": 96.9, "isotropic shear modulus": 46.2, "isotropic Young's modulus": 120, "isotropic Poisson's ratio": 0.294, "elastic constant C₁₁": 152, "elastic constant C₁₂": 69.5, "elastic constant C₁₃": 69.5, "elastic constant C₃₃": 152, "elastic constant C₄₄": 50.0, "elastic constant C₆₆": 50.0}}, {"method": "revPBE+D3", "program": "our DFT code", "structure_from": "revPBE+D3", "calculation": "small strains", "values": {"bulk modulus": 103, "isotropic shear modulus": 51.2, "isotropic Young's modulus": 132, "isotropic Poisson's ratio": 0.287, "elastic constant C₁₁": 165, "elastic constant C₁₂": 72.5, "elastic constant C₁₃": 72.5, "elastic constant C₃₃": 165, "elastic constant C₄₄": 54.8, "elastic constant C₆₆": 54.8}, "vCPU_hours": 0.17, "longest_run": "Our DFT code, revPBE+D3 relaxation in a fixed cell for the elastic constants (3 atoms, 16×16×16 k-mesh, 4 steps): 20 s on 16 vCPUs (AMD EPYC)"}, {"method": "rVV10", "program": "VASP 6.6.1", "structure_from": "rVV10", "calculation": "small strains", "values": {"bulk modulus": 88.6, "isotropic shear modulus": 40.7, "isotropic Young's modulus": 106, "isotropic Poisson's ratio": 0.301, "elastic constant C₁₁": 135, "elastic constant C₁₂": 65.4, "elastic constant C₁₃": 65.4, "elastic constant C₃₃": 135, "elastic constant C₄₄": 45.2, "elastic constant C₆₆": 45.2}}, {"method": "vdW-DF-cx", "program": "VASP 6.6.1", "structure_from": "vdW-DF-cx", "calculation": "small strains", "values": {"bulk modulus": 103, "isotropic shear modulus": 49.3, "isotropic Young's modulus": 127, "isotropic Poisson's ratio": 0.293, "elastic constant C₁₁": 162, "elastic constant C₁₂": 73.1, "elastic constant C₁₃": 73.1, "elastic constant C₃₃": 162, "elastic constant C₄₄": 52.9, "elastic constant C₆₆": 52.9}}, {"method": "vdW-DF2", "program": "VASP 6.6.1", "structure_from": "vdW-DF2", "calculation": "small strains", "values": {"bulk modulus": 73.6, "isotropic shear modulus": 31.8, "isotropic Young's modulus": 83.4, "isotropic Poisson's ratio": 0.311, "elastic constant C₁₁": 107, "elastic constant C₁₂": 56.7, "elastic constant C₁₃": 56.7, "elastic constant C₃₃": 107, "elastic constant C₄₄": 37.0, "elastic constant C₆₆": 37.0}}, {"method": "vdW-DF3-opt2", "program": "VASP 6.6.1", "structure_from": "vdW-DF3-opt2", "calculation": "small strains", "values": {"bulk modulus": 98.5, "isotropic shear modulus": 46.8, "isotropic Young's modulus": 121, "isotropic Poisson's ratio": 0.295, "elastic constant C₁₁": 154, "elastic constant C₁₂": 70.8, "elastic constant C₁₃": 70.8, "elastic constant C₃₃": 154, "elastic constant C₄₄": 50.6, "elastic constant C₆₆": 50.6}}], "meta-GGAs": [{"method": "LAK", "program": "VASP 6.6.1", "structure_from": "LAK", "calculation": "small strains", "values": {"bulk modulus": 89.3, "isotropic shear modulus": 46.3, "isotropic Young's modulus": 118, "isotropic Poisson's ratio": 0.279, "elastic constant C₁₁": 140, "elastic constant C₁₂": 64.1, "elastic constant C₁₃": 64.1, "elastic constant C₃₃": 140, "elastic constant C₄₄": 53.1, "elastic constant C₆₆": 53.1}}, {"method": "MS2", "program": "VASP 6.6.1", "structure_from": "MS2", "calculation": "small strains", "values": {"bulk modulus": 104, "isotropic shear modulus": 52.1, "isotropic Young's modulus": 134, "isotropic Poisson's ratio": 0.285, "elastic constant C₁₁": 166, "elastic constant C₁₂": 72.2, "elastic constant C₁₃": 72.2, "elastic constant C₃₃": 166, "elastic constant C₄₄": 55.7, "elastic constant C₆₆": 55.7}}, {"method": "OFR2", "program": "VASP 6.6.1", "structure_from": "OFR2", "calculation": "small strains", "values": {"bulk modulus": 106, "isotropic shear modulus": 50.5, "isotropic Young's modulus": 131, "isotropic Poisson's ratio": 0.294, "elastic constant C₁₁": 166, "elastic constant C₁₂": 75.5, "elastic constant C₁₃": 75.5, "elastic constant C₃₃": 166, "elastic constant C₄₄": 54.3, "elastic constant C₆₆": 54.3}}, {"method": "r²SCAN", "program": "our DFT code", "structure_from": "r²SCAN", "calculation": "small strains", "values": {"bulk modulus": 100, "isotropic shear modulus": 49.9, "isotropic Young's modulus": 128, "isotropic Poisson's ratio": 0.287, "elastic constant C₁₁": 159, "elastic constant C₁₂": 70.9, "elastic constant C₁₃": 70.9, "elastic constant C₃₃": 159, "elastic constant C₄₄": 54.1, "elastic constant C₆₆": 54.1}, "vCPU_hours": 0.33, "longest_run": "Our DFT code, r²SCAN relaxation in a fixed cell for the elastic constants (3 atoms, 16×16×16 k-mesh, 3 steps): 38 s on 16 vCPUs (AMD EPYC)"}, {"method": "r²SCAN", "program": "VASP 6.6.1", "structure_from": "r²SCAN", "calculation": "small strains", "values": {"bulk modulus": 101, "isotropic shear modulus": 49.7, "isotropic Young's modulus": 128, "isotropic Poisson's ratio": 0.288, "elastic constant C₁₁": 159, "elastic constant C₁₂": 71.3, "elastic constant C₁₃": 71.3, "elastic constant C₃₃": 159, "elastic constant C₄₄": 53.9, "elastic constant C₆₆": 53.9}}, {"method": "r²SCAN+D3", "program": "our DFT code", "structure_from": "r²SCAN+D3", "calculation": "small strains", "values": {"bulk modulus": 105, "isotropic shear modulus": 52.2, "isotropic Young's modulus": 134, "isotropic Poisson's ratio": 0.286, "elastic constant C₁₁": 167, "elastic constant C₁₂": 73.7, "elastic constant C₁₃": 73.7, "elastic constant C₃₃": 167, "elastic constant C₄₄": 56.3, "elastic constant C₆₆": 56.3}, "vCPU_hours": 0.29, "longest_run": "Our DFT code, r²SCAN+D3 relaxation in a fixed cell for the elastic constants (3 atoms, 16×16×16 k-mesh, 3 steps): 36 s on 16 vCPUs (AMD EPYC)"}, {"method": "r²SCAN+D4", "program": "our DFT code", "structure_from": "r²SCAN+D4", "calculation": "small strains", "values": {"bulk modulus": 103, "isotropic shear modulus": 51.1, "isotropic Young's modulus": 131, "isotropic Poisson's ratio": 0.287, "elastic constant C₁₁": 163, "elastic constant C₁₂": 72.5, "elastic constant C₁₃": 72.5, "elastic constant C₃₃": 163, "elastic constant C₄₄": 55.3, "elastic constant C₆₆": 55.3}, "vCPU_hours": 0.47, "longest_run": "Our DFT code, r²SCAN+D4 relaxation in a fixed cell for the elastic constants (3 atoms, 16×16×16 k-mesh, 4 steps): 68 s on 16 vCPUs (Intel Xeon)"}, {"method": "r²SCAN+rVV10", "program": "our DFT code", "structure_from": "r²SCAN+rVV10", "calculation": "small strains", "values": {"bulk modulus": 104, "isotropic shear modulus": 51.7, "isotropic Young's modulus": 133, "isotropic Poisson's ratio": 0.288, "elastic constant C₁₁": 166, "elastic constant C₁₂": 73.6, "elastic constant C₁₃": 73.6, "elastic constant C₃₃": 166, "elastic constant C₄₄": 55.6, "elastic constant C₆₆": 55.6}, "vCPU_hours": 0.28, "longest_run": "Our DFT code, r²SCAN+rVV10 relaxation in a fixed cell for the elastic constants (3 atoms, 16×16×16 k-mesh, 3 steps): 36 s on 16 vCPUs (AMD EPYC)"}, {"method": "SCAN", "program": "VASP 6.6.1", "structure_from": "SCAN", "calculation": "small strains", "values": {"bulk modulus": 107, "isotropic shear modulus": 55.6, "isotropic Young's modulus": 142, "isotropic Poisson's ratio": 0.278, "elastic constant C₁₁": 175, "elastic constant C₁₂": 72.8, "elastic constant C₁₃": 72.8, "elastic constant C₃₃": 175, "elastic constant C₄₄": 58.9, "elastic constant C₆₆": 58.9}}], "hybrid functionals": [{"method": "B3LYP", "program": "our DFT code", "structure_from": "B3LYP", "calculation": "small strains in a hybrid", "notes": ["Our DFT code strained the relaxed crystal in B3LYP. Its stresses are corrected for a coarse k-mesh by runs of r²SCAN."], "values": {"bulk modulus": 87.8, "isotropic shear modulus": 42.8, "isotropic Young's modulus": 110, "isotropic Poisson's ratio": 0.29, "elastic constant C₁₁": 134, "elastic constant C₁₂": 64.6, "elastic constant C₁₃": 64.6, "elastic constant C₃₃": 134, "elastic constant C₄₄": 49.2, "elastic constant C₆₆": 49.2}, "vCPU_hours": 0.94, "longest_run": "Our DFT code, r²SCAN single point for the elastic constants (3 atoms, 16×16×16 k-mesh): 85 s on 4 vCPUs (Intel Xeon)"}, {"method": "HSE06", "program": "our DFT code", "structure_from": "HSE06", "calculation": "small strains in HSE06", "notes": ["Our DFT code strained the relaxed crystal in HSE06. Its stresses are corrected for a coarse k-mesh by runs of r²SCAN."], "values": {"bulk modulus": 98.8, "isotropic shear modulus": 50.7, "isotropic Young's modulus": 130, "isotropic Poisson's ratio": 0.281, "elastic constant C₁₁": 157, "elastic constant C₁₂": 69.7, "elastic constant C₁₃": 69.7, "elastic constant C₃₃": 157, "elastic constant C₄₄": 56.0, "elastic constant C₆₆": 56.0}, "vCPU_hours": 0.88, "longest_run": "Our DFT code, r²SCAN single point for the elastic constants (3 atoms, 16×16×16 k-mesh): 86 s on 4 vCPUs (Intel Xeon)"}, {"method": "HSE06+D3", "program": "our DFT code", "structure_from": "HSE06+D3", "calculation": "small strains in HSE06", "notes": ["Our DFT code strained the relaxed crystal in HSE06+D3. Its stresses are corrected for a coarse k-mesh by runs of r²SCAN+rVV10."], "values": {"bulk modulus": 113, "isotropic shear modulus": 58.0, "isotropic Young's modulus": 149, "isotropic Poisson's ratio": 0.281, "elastic constant C₁₁": 182, "elastic constant C₁₂": 78.6, "elastic constant C₁₃": 78.6, "elastic constant C₃₃": 182, "elastic constant C₄₄": 62.8, "elastic constant C₆₆": 62.8}, "vCPU_hours": 1.1, "longest_run": "Our DFT code, r²SCAN+rVV10 single point for the elastic constants (3 atoms, 16×16×16 k-mesh): 93 s on 4 vCPUs (Intel Xeon)"}, {"method": "HSEsol", "program": "our DFT code", "structure_from": "HSEsol", "calculation": "small strains in a hybrid", "notes": ["Our DFT code strained the relaxed crystal in HSEsol. Its stresses are corrected for a coarse k-mesh by runs of r²SCAN."], "values": {"bulk modulus": 107, "isotropic shear modulus": 54.8, "isotropic Young's modulus": 140, "isotropic Poisson's ratio": 0.282, "elastic constant C₁₁": 172, "elastic constant C₁₂": 75.3, "elastic constant C₁₃": 75.3, "elastic constant C₃₃": 172, "elastic constant C₄₄": 59.8, "elastic constant C₆₆": 59.8}, "vCPU_hours": 1.0, "longest_run": "Our DFT code, r²SCAN single point for the elastic constants (3 atoms, 16×16×16 k-mesh): 97 s on 4 vCPUs (Intel Xeon)"}, {"method": "PBE0", "program": "our DFT code", "structure_from": "PBE0", "calculation": "small strains in a hybrid", "notes": ["Our DFT code strained the relaxed crystal in PBE0. Its stresses are corrected for a coarse k-mesh by runs of r²SCAN."], "values": {"bulk modulus": 99.5, "isotropic shear modulus": 51.2, "isotropic Young's modulus": 131, "isotropic Poisson's ratio": 0.281, "elastic constant C₁₁": 158, "elastic constant C₁₂": 70.3, "elastic constant C₁₃": 70.3, "elastic constant C₃₃": 158, "elastic constant C₄₄": 56.6, "elastic constant C₆₆": 56.6}, "vCPU_hours": 0.91, "longest_run": "Our DFT code, r²SCAN single point for the elastic constants (3 atoms, 16×16×16 k-mesh): 99 s on 4 vCPUs (Intel Xeon)"}, {"method": "r²SCAN0", "program": "our DFT code", "structure_from": "r²SCAN0", "calculation": "small strains in a hybrid", "notes": ["Our DFT code strained the relaxed crystal in r²SCAN0. Its stresses are corrected for a coarse k-mesh by runs of r²SCAN."], "values": {"bulk modulus": 105, "isotropic shear modulus": 54.5, "isotropic Young's modulus": 139, "isotropic Poisson's ratio": 0.278, "elastic constant C₁₁": 168, "elastic constant C₁₂": 73.3, "elastic constant C₁₃": 73.3, "elastic constant C₃₃": 168, "elastic constant C₄₄": 59.9, "elastic constant C₆₆": 59.9}, "vCPU_hours": 1.1, "longest_run": "Our DFT code, r²SCAN single point for the elastic constants (3 atoms, 16×16×16 k-mesh): 1.8 min on 4 vCPUs (Intel Xeon)"}, {"method": "r²SCANh", "program": "our DFT code", "structure_from": "r²SCANh", "calculation": "small strains in a hybrid", "notes": ["Our DFT code strained the relaxed crystal in r²SCANh. Its stresses are corrected for a coarse k-mesh by runs of r²SCAN."], "values": {"bulk modulus": 102, "isotropic shear modulus": 51.9, "isotropic Young's modulus": 133, "isotropic Poisson's ratio": 0.283, "elastic constant C₁₁": 163, "elastic constant C₁₂": 72.1, "elastic constant C₁₃": 72.1, "elastic constant C₃₃": 163, "elastic constant C₄₄": 56.7, "elastic constant C₆₆": 56.7}, "vCPU_hours": 1.0, "longest_run": "Our DFT code, r²SCAN single point for the elastic constants (3 atoms, 16×16×16 k-mesh): 90 s on 4 vCPUs (Intel Xeon)"}]}}